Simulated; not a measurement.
{"material": "amorphous Ge₃₄Sb₂₈Te₃₈", "family": "infrared chalcogenide glasses", "design": {"base": "Ge", "second": "Sb", "second_percent": 28, "third": "Te", "third_percent": 38, "fourth": null, "fourth_percent": 0}, "nominal_atomic_percent": {"Ge": 34.0, "Sb": 28.0, "Te": 38.0}, "method": "One cell of this glass, which learned potentials quenched from the melt and DFT then relaxed. One cell's values scatter about the glass's. The melts were cooled under a load, which was chosen to bring six trial glasses near their measured densities. So fast a quench leaves more disorder than a real glass has, and the composition may really crystallise or unmix. VASP then calculated the cells in r²SCAN+rVV10 at one k-point, without spin. A cell counts as relaxed if no force is over 0.15 eV/Å. A learned potential proposes how the ions follow a strain or a field, and directions in which it slides are pinned. That can leave one cell's modulus a fifth too high. The moduli are Voigt's averages, an upper bound. Neighbours are counted within 0.4 Å of the sum of their covalent radii but not across four-membered rings, and their means are over the atoms. The mean bond length averages each kind of bond's median. The formation energy is from the elements' crystals and molecules, whose runs had their own cutoff and k-meshes, with no correction. The electrons' responses are plain r²SCAN's. The spectrum is of independent electrons on a finer mesh, with the empty bands raised by HSE06's shift. Tauc's line is fitted where α is 100,000 to 400,000 per cm. The index is at 1550 nm, from that spectrum alone. The index leaves out the defects' absorption, below the Tauc gap or under 0.25 eV in r²SCAN. A nearly gapless cell's index can be a fifth from the others'.", "check_against_measurements": {"summary": "Against measurements on chalcogenide films and glasses, this method's mean error, and its root-mean-square error in a change, were: density 3% low and 4% (32 cases, and 1 with no value); Young's modulus 14% low and 20% (32 cases); index 7% high and 11% (18 cases); dielectric constant κ 4% high and 24% (8 cases, and 2 with no value); Tauc gap 22% low and 29% (27 cases). Over amorphous materials of all sorts, they were 1% high and 2% for 50 bond lengths, and 1% high and 13% for 53 coordination numbers. Between like materials the Tauc gap did no better than predicting no change. There were too few cases to judge dielectric constant κ. No formation energy or thermal conductivity was compared.", "properties": {"density": {"bar": "met", "least_change_taken_as_resolved": "10%"}, "Young's modulus": {"bar": "missed, with an error in a change of 20%, against a bar of 13% and 44% for predicting no change", "least_change_taken_as_resolved": "22%"}, "refractive index": {"bar": "missed, with an error in a change of 11%, against a bar of 3.5% and 22% for predicting no change", "least_change_taken_as_resolved": "13%"}, "mean bond length": {"bar": "missed, with an error in a change of 2.7% among films, against a bar of 2% and 22% for predicting no change", "least_change_taken_as_resolved": "4%"}, "mean coordination number": {"bar": "missed, with an error in a change of 13% (15% among films), against a bar of 10% and 69% for predicting no change", "least_change_taken_as_resolved": "17%"}}, "failed": {"Tauc gap, between like materials": "an error in a change of 29%, against a bar of 9% and 24% for predicting no change"}}, "atoms_in_the_cell": {"Ge": 34, "Sb": 28, "Te": 38}, "density_g_per_cm3": 5.658, "youngs_modulus_gpa": 30.532, "mean_coordination": 3.02, "mean_bond_length_angstrom": 2.736, "formation_energy_ev_per_atom": 0.081, "bulk_modulus_gpa": 21.434, "shear_modulus_gpa": 12.091, "failures": [], "structure_from_the_learned_potential": {"cubic_cell_side_angstrom": 14.531, "positions_angstrom": {"Ge": [[6.604, 9.321, 0.837], [3.535, 13.402, 9.859], [6.749, 9.029, 10.094], [5.714, 5.75, 0.277], [7.734, 13.322, 5.555], [8.783, 8.405, 14.355], [4.006, 6.59, 4.739], [11.012, 9.713, 10.896], [11.964, 6.045, 0.799], [6.866, 12.357, 11.302], [12.383, 7.03, 13.082], [7.51, 6.468, 13.34], [0.576, 2.995, 0.438], [10.263, 12.171, 2.99], [8.644, 4.319, 13.398], [1.099, 1.283, 2.229], [6.924, 9.382, 3.267], [10.168, 4.218, 11.488], [11.28, 0.111, 0.303], [2.365, 1.515, 4.39], [7.45, 13.052, 13.707], [9.827, 12.336, 8.244], [10.662, 13.134, 5.95], [1.028, 1.82, 12.728], [12.067, 3.211, 12.618], [4.26, 5.413, 7.021], [14.351, 13.082, 4.802], [3.36, 9.066, 4.939], [3.635, 8.284, 12.985], [1.761, 11.775, 13.093], [7.062, 0.832, 0.018], [6.497, 13.918, 7.639], [5.106, 1.451, 7.657], [12.396, 7.286, 6.772]], "Sb": [[3.976, 4.243, 13.504], [14.033, 14.424, 11.47], [4.356, 7.892, 0.983], [3.762, 6.184, 11.339], [6.337, 4.181, 2.317], [9.717, 6.902, 2.028], [12.432, 3.328, 0.752], [9.278, 3.228, 9.116], [11.5, 9.784, 6.405], [6.172, 3.416, 9.162], [6.604, 6.433, 10.847], [9.118, 3.966, 1.469], [13.188, 6.459, 9.226], [13.442, 11.006, 8.146], [14.017, 10.431, 4.479], [3.334, 2.307, 11.345], [13.314, 0.173, 2.946], [0.013, 4.839, 3.826], [2.827, 4.752, 3.066], [4.854, 2.289, 5.087], [1.715, 5.464, 0.374], [2.555, 8.352, 9.12], [0.346, 6.518, 12.196], [8.949, 5.916, 8.072], [12.69, 1.888, 5.223], [10.889, 5.248, 5.98], [0.266, 7.143, 5.539], [3.818, 12.48, 3.057]], "Te": [[5.576, 11.7, 0.423], [11.982, 9.535, 13.464], [1.878, 10.123, 6.905], [9.478, 9.645, 3.647], [14.033, 9.076, 10.134], [8.448, 10.191, 11.916], [6.605, 6.91, 4.085], [11.159, 0.809, 12.151], [11.683, 12.257, 10.135], [9.064, 1.07, 1.704], [13.954, 7.177, 2.019], [5.013, 11.912, 8.346], [2.33, 13.934, 0.946], [9.423, 0.943, 5.871], [1.19, 9.09, 13.511], [1.365, 5.958, 7.928], [1.981, 10.033, 2.855], [5.072, 7.836, 7.776], [13.146, 14.108, 6.956], [12.584, 11.041, 2.158], [12.254, 3.761, 7.963], [2.666, 0.923, 8.52], [1.366, 12.13, 10.385], [2.369, 13.53, 5.398], [4.945, 1.919, 1.16], [9.812, 12.267, 0.114], [0.789, 2.768, 6.047], [4.632, 14.38, 12.014], [6.931, 4.511, 6.643], [5.529, 10.699, 5.054], [8.301, 14.077, 9.601], [4.591, 10.111, 11.38], [14.265, 3.579, 11.204], [7.258, 2.341, 12.437], [10.639, 6.73, 11.03], [6.053, 14.511, 3.86], [8.982, 9.849, 7.979], [13.735, 12.605, 13.524]]}}, "structure_relaxed_by_dft": {"cubic_cell_side_angstrom": 14.656, "positions_angstrom": {"Ge": [[6.647, 9.443, 0.881], [3.532, 13.563, 9.995], [6.878, 9.127, 10.175], [5.819, 5.822, 0.339], [7.748, 13.544, 5.69], [8.893, 8.507, 14.505], [4.004, 6.624, 4.764], [11.129, 9.784, 11.085], [12.139, 6.054, 0.675], [6.942, 12.496, 11.409], [12.522, 6.992, 13.055], [7.596, 6.589, 13.494], [0.602, 3.018, 0.389], [10.275, 12.295, 2.927], [8.773, 4.431, 13.605], [1.157, 1.271, 2.15], [6.894, 9.538, 3.33], [10.243, 4.311, 11.617], [11.332, 14.608, 0.456], [2.318, 1.588, 4.382], [7.535, 13.18, 13.841], [9.876, 12.456, 8.309], [10.586, 13.251, 5.908], [1.029, 1.825, 12.799], [12.171, 3.236, 12.704], [4.297, 5.356, 7.058], [14.448, 13.205, 4.743], [3.368, 9.138, 5.084], [3.714, 8.348, 13.044], [1.84, 11.843, 13.237], [7.365, 0.835, 0.126], [6.475, 14.103, 7.748], [5.046, 1.519, 7.752], [12.459, 7.352, 6.862]], "Sb": [[4.109, 4.232, 13.676], [14.092, 14.508, 11.639], [4.397, 7.987, 0.948], [3.835, 6.165, 11.478], [6.56, 4.242, 2.365], [9.988, 6.948, 1.967], [12.582, 3.326, 0.705], [9.356, 3.251, 9.218], [11.559, 9.882, 6.49], [6.146, 3.511, 9.206], [6.682, 6.53, 11.003], [9.388, 4.146, 1.58], [13.278, 6.522, 9.359], [13.524, 11.136, 8.234], [14.109, 10.531, 4.458], [3.371, 2.398, 11.469], [13.466, 0.155, 2.816], [14.602, 4.998, 3.802], [2.751, 4.792, 3.102], [4.816, 2.289, 5.152], [1.787, 5.448, 0.343], [2.658, 8.254, 9.18], [0.4, 6.45, 12.237], [8.975, 5.944, 8.132], [12.783, 1.882, 5.1], [10.929, 5.308, 6.038], [0.24, 7.205, 5.658], [3.84, 12.643, 3.038]], "Te": [[5.571, 11.813, 0.381], [12.193, 9.493, 13.588], [1.895, 10.139, 7.073], [9.36, 9.928, 3.925], [14.166, 9.158, 10.133], [8.504, 10.278, 12.048], [6.609, 7.022, 4.11], [11.288, 0.774, 12.385], [11.784, 12.373, 10.204], [9.229, 0.875, 1.953], [14.157, 7.216, 1.894], [4.923, 12.114, 8.34], [2.527, 14.123, 0.878], [9.458, 1.011, 6.028], [1.257, 9.145, 13.533], [1.318, 5.895, 7.982], [1.953, 10.096, 2.964], [5.127, 7.792, 7.801], [13.085, 14.272, 6.836], [12.663, 11.102, 2.162], [12.205, 3.738, 8.012], [2.608, 0.959, 8.67], [1.378, 12.256, 10.57], [2.324, 13.677, 5.356], [5.212, 1.953, 1.171], [9.867, 12.253, 0.083], [0.687, 2.784, 6.05], [4.738, 14.611, 12.084], [7.001, 4.431, 6.659], [5.448, 10.827, 5.118], [8.363, 14.196, 9.676], [4.6, 10.129, 11.321], [14.365, 3.599, 11.269], [7.555, 2.292, 12.617], [10.689, 6.83, 10.962], [6.07, 0.026, 3.929], [9.094, 9.903, 8.096], [13.958, 12.762, 13.772]]}}, "run_times": ["melt and quench on a learned NEP in LAMMPS, and an anneal on PET-MAD-S 1.6, 6 runs (100 atoms): 1,034 to 1,207 s each on 4 vCPUs (AMD EPYC).", "r²SCAN+rVV10 relaxation in VASP, 5 runs (100 atoms): 682 to 1,267 s each on 16 vCPUs (AMD EPYC).", "r²SCAN response to a field in VASP, 2 runs (100 atoms): 3,055 to 3,245 s each on 16 vCPUs (AMD EPYC).", "r²SCAN+rVV10 force constants in VASP, 2 runs (100 atoms): 406 to 682 s each on 16 vCPUs (AMD EPYC, Intel Xeon).", "r²SCAN+rVV10 elastic constants in VASP, 5 runs (100 atoms): 821 to 2,198 s each on 16 vCPUs (AMD EPYC, Intel Xeon).", "HSE06 levels in VASP, 3 runs (100 atoms): 226 to 304 s each on 16 vCPUs (AMD EPYC, Intel Xeon).", "r²SCAN optical spectrum in VASP, 3 runs (100 atoms): 476 to 642 s each on 16 vCPUs (AMD EPYC).", "r²SCAN response to a field in VASP, with no result: 3,735 s on 16 vCPUs (Intel Xeon)."]}